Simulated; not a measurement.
{"formula": "LiPaI4", "space_group": "C2/m", "property": "band gap", "method": {"name": "HSE06, without phonons or spin–orbit coupling", "program": "dft", "known_error": "We have no test on such magnets, and in our tests on four magnetic dioxides of actinides HSE06 missed the measured gap by 0.3 eV on average."}, "notes": ["The least direct gap is taken within one spin.", "Spin–orbit coupling, which is left out, splits a partly filled f shell, and may change this gap markedly.", "Coordinates of k are in the reciprocal axes of the conventional cell.", "The remaining notes are on the crystal's structure and ground state.", "Few compounds of Pa have been made, so a missing competing phase is likelier than usual.", "A partly filled 5f shell has several states in r²SCAN, and a calculation can end in one that is up to 0.1 eV per atom above the lowest, with another gap and another ranking of the magnetic orders.", "r²SCAN puts the filled 5f levels of protactinium too high and the empty ones too low, so the real gap may be much wider than r²SCAN's, as it was by 1.5 to 2 eV in our tests of three dioxides.", "r²SCAN+rVV10 can choose the wrong magnetic order, or give one to a crystal that really has none."], "caution": "The crystal's structure or ground state is in some doubt; see the notes after the results.", "structure": {"cell": {"a": 16.333, "b": 4.14, "c": 7.6, "beta": 119.4}, "sites": [["Li", "2a", 0, 0, 0], ["Pa", "2d", 0, 0.5, 0.5], ["I", "4i", 0.1345, 0, 0.464], ["I", "4i", 0.3796, 0, 0.0362]], "relaxed_in": "r²SCAN+rVV10", "starting_structure": "a calculated one from the Alexandria database"}, "values": {"band_gap_eV": 0.82, "gap_type": "indirect, but nearly direct", "valence_top_at": "zone-boundary point k = (0.5, 0.5, 0)", "conduction_bottom_at": "zone-boundary point k = (0.5, 0.5, −0.5)", "least_direct_gap_eV": 0.84, "least_direct_gap_at": "zone-boundary point k = (0.5, 0.5, −0.5)", "band_gap_with_spin_orbit_eV": null}, "ground_state": {"method": "r²SCAN+rVV10", "program": "dft", "energy_above_hull_meV_per_atom": 38, "band_gap_eV": 0.53, "band_gap_with_spin_orbit_eV": 0.37, "magnetic_order": "ferromagnetic", "kind_of_order_is_decided_in_this_method": false}, "notes_on_the_results": {"notes": ["Both edges belong to the majority spin.", "HSE06 with spin–orbit coupling isn't set up here for magnets. The change that the coupling makes in r²SCAN+rVV10 would leave a gap of 0.66 eV, but what it does to this partly filled shell there needn't hold in HSE06.", "The remaining notes are on the crystal's structure and ground state.", "The crystal's relaxation moved far from the starting structure.", "The ground state's moments on protactinium are the spins alone, without the orbital moments that spin–orbit coupling brings. The real moments on protactinium, and their order, may be quite different, or they may vanish.", "The magnetic order is undecided, since the lowest states are too close to rank with confidence.", "The gap depends on the order: in r²SCAN+rVV10 and on the same k-points, another state, with opposed spins and no net moment, has a gap that is 0.14 eV wider."]}, "run_times": {"this_property": ["HSE06 single point with band energies, 2 runs (6 atoms, 36 k-points, bands at 6 k-points, spin-polarised): 4.1 to 4.8 min each on 16 vCPUs (Intel Xeon).", "PBEsol+U single point, 2 runs (6 atoms, 15 k-points, spin-polarised): 13 s each on 4 vCPUs (Intel Xeon).", "PBEsol+U search for the lowest filling of the orbitals (6 atoms, 15 k-points, spin-polarised, light settings): 12 s on 4 vCPUs (Intel Xeon).", "Together these used 2.4 vCPU-hours."]}}